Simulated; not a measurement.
{"formula": "Sr2HgNpO6", "space_group": "C2/m", "property": "Bader charges", "method": {"name": "r²SCAN, with Bader's analysis of the density", "program": "our DFT code", "known_error": "In our tests on over 100 crystals, our DFT code's and VASP's mean charges of an element differed by 0.01 e in the median, and by about 0.3 e at most, in perchlorates, where our DFT code's match a calculation with all the electrons."}, "notes": ["A Bader charge is not an oxidation state: in a salt it's usually smaller, and in an alloy it also counts how the atoms share the space.", "Our own script averages the atoms' charges, and gives any maximum of the density on a bond between two like atoms of a non-metal or metalloid to those atoms.", "The values leave out spin–orbit coupling.", "The remaining notes are on the crystal's structure and ground state.", "A partly filled 5f shell has several states in r²SCAN, and a calculation can end in one that is up to 0.1 eV per atom above the lowest, with another gap and another ranking of the magnetic orders.", "The ground state's moments on neptunium are the spins alone, without the orbital moments that spin–orbit coupling brings. The real moments on neptunium, and their order, may be quite different, or they may vanish.", "r²SCAN puts the filled 5f levels of neptunium too high and the empty ones too low, so the real gap may be much wider than r²SCAN's, as it was by 1.5 to 2 eV in our tests of three dioxides.", "With spin–orbit coupling a gap in r²SCAN is usually too narrow, so it needn't be nearer the real one than the gap without.", "r²SCAN can choose the wrong magnetic order, or give one to a crystal that really has none."], "values": {"mean_charges_e": {"Sr": 1.64, "Hg": 1.08, "Np": 2.73, "O": -1.18}, "mean_basin_volumes_Å3": {"Sr": 17.5, "Hg": 18.4, "Np": 13.8, "O": 14.6}}, "structure": {"cell": {"a": 10.585, "b": 5.91, "c": 5.987, "beta": 124.13}, "sites": [["Sr", "4i", 0.2507, 0, 0.7255], ["Hg", "2a", 0, 0, 0], ["Np", "2d", 0, 0.5, 0.5], ["O", "4i", 0.2851, 0, 0.1711], ["O", "8j", 0.067, 0.2571, 0.3322]], "relaxed_in": "r²SCAN", "starting_structure": "a calculated one from the Alexandria database"}, "ground_state": {"method": "r²SCAN", "program": "our DFT code", "energy_above_hull_meV_per_atom": 62, "magnetic_order": "antiferromagnetic"}, "run_times": {"this_property": ["Our DFT code, r²SCAN single point with Bader charges (20 atoms, 150 k-points, spin-polarised): 3.7 min on 16 vCPUs (Intel Xeon)."]}}